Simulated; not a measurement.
{"formula": "Ra2CuPoO6", "space_group": "I4/mmm", "property": "electric field gradients and quadrupole couplings", "method": {"name": "r²SCAN+U (U = 3 eV on Cu)", "program": "dft", "known_error": "In our tests on 74 crystals, none a known magnet or with a U, 83 quadrupole couplings lay typically 10% from the measured ones, but small ones can be far off, and in four salts with nearly degenerate d orbitals Fe's Mössbauer splittings were mostly 1.6 to 3 times too large."}, "notes": ["The gradients are for atoms at rest. Vzz is the tensor's principal value of largest size. A coupling is the size of eQVzz/h, for the isotope's tabulated quadrupole moment Q (Stone, IAEA, INDC(NDS)-0833, 2021). A site's number counts its element's sites in the structure's order.", "Spin–orbit coupling is left out, which can move the gradients at and beside Po. In our tests it moved some heavy elements' by next to nothing, and Bi's in Bi₂Se₃ by over half.", "We haven't compared a gradient at Ra and Po with measurement, so the known error doesn't cover it.", "The gradients are those of the magnetic state, whose order, uneven filling of the orbitals or slight distortion can give a site a gradient or an asymmetry that the structure's symmetry forbids. Where it makes a site's atoms differ, the largest is given. An NQR line leaves out the hyperfine field of that order, which would split it.", "The remaining notes are on the crystal's structure and ground state.", "Nearly all the compounds of Po and Ra from which the hull is built are copies of like elements' compounds, so a missing competing phase is likelier than usual.", "Without spin–orbit coupling, the gap in r²SCAN+U of a compound of Pb, Bi or Po can be far wider than the real one, as it is in PbTe and Bi₂Te₃.", "r²SCAN+U can choose the wrong magnetic order, or give one to a crystal that really has none."], "caution": "The crystal's structure or ground state is in some doubt; see the notes after the results.", "structure": {"cell": {"a": 5.777, "c": 9.029}, "sites": [["Ra", "4d", 0, 0.5, 0.25], ["Cu", "2a", 0, 0, 0], ["Po", "2b", 0, 0, 0.5], ["O", "4e", 0, 0, 0.2758], ["O", "8h", 0.2447, 0.2447, 0]], "relaxed_in": "r²SCAN+U (U = 3 eV on Cu)", "starting_structure": "a guess, made by putting other elements into another crystal's structure, with its cell estimated from like compounds, by learned potentials and a fit to DFT's volumes"}, "values": {"sites": {"Ra": {"Vzz_1e21_V_per_m2": 0.28, "asymmetry": 0.22}, "Cu": {"Vzz_1e21_V_per_m2": -17.0, "asymmetry": 0.01, "Vzz_axis": "along c", "isotope": "63Cu", "quadrupole_coupling_size_MHz": 90.2, "highest_NQR_line_MHz": 45.1}, "Po": {"Vzz_1e21_V_per_m2": -27.1, "asymmetry": 0.01}, "O1": {"Vzz_1e21_V_per_m2": 15.1, "asymmetry": 0.0, "isotope": "17O", "quadrupole_coupling_size_MHz": 9.35, "highest_NQR_line_MHz": 2.81}, "O2": {"Vzz_1e21_V_per_m2": 15.2, "asymmetry": 0.09, "isotope": "17O", "quadrupole_coupling_size_MHz": 9.4, "highest_NQR_line_MHz": 2.82}}}, "ground_state": {"method": "r²SCAN+U", "program": "dft", "energy_above_hull_meV_per_atom": 10, "magnetic_order": "antiferromagnetic"}, "notes_on_the_results": {"notes": ["By Löwdin's projections, Cu's d orbitals hold 9.25 electrons, and dxy + dx²−y² − (dxz + dyz)/2 − dz² is −0.63, with z along the axis of Vzz. These counts move charge from anions to cations, so they compare only between sites with like neighbours, and to about 0.03 electron. A positive imbalance makes Vzz more positive, but uneven p orbitals, which aren't counted, often outweigh it.", "The remaining notes are on the crystal's structure and ground state.", "The crystal's relaxation began in space group I4/m with 10 atoms in the primitive cell, and ended within 0.03 Å of the higher symmetry of space group I4/mmm.", "The crystal lies 10 meV per atom above another structure of this formula, one built by analogy with a form of Ba₂CuTeO₆, in space group P-1.", "The electrons with a U may settle in several states, and this is the lowest that a search found in this cell."]}, "run_times": {"this_property": ["r²SCAN+U single point with electric field gradients (20 atoms, 128 k-points, spin-polarised): 28 s on 16 vCPUs (AMD EPYC).", "r²SCAN+U single point (20 atoms, 128 k-points, spin-polarised): 71 s on 16 vCPUs (Intel Xeon).", "Together these used 26 vCPU-minutes."]}}